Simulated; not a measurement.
{"formula": "TmAcWO6", "space_group": "P312", "property": "point defect", "of": {"defect": "Zr on Tm's site"}, "method": {"name": "r²SCAN supercell at one k-point, searched from several starting structures in PBEsol, corrected for its size, and set against HSE06's band edges", "program": "VASP 6.6.1, with our DFT code for the band edges and the permittivity, and pydefect 0.10.1 for the correction", "known_error": "Twenty donors' levels were 0.15 eV from measured ones on average, but the seven deeper than 0.1 eV were 0.4 off and the worst 1.4; formation energies were 0.5 eV off for Schottky and Frenkel pairs, nearly all in halides, and a like calculation of neutral oxygen vacancies was 0.8 eV off."}, "notes": ["Charges from +1 to −1 were calculated, in a supercell of 54 atoms whose images lie 9.5 Å apart. There, at one mean-value k-point, away from Γ, VASP relaxed eleven defect structures with PBEsol, and then, with r²SCAN, the best at each charge that the defect held. A relaxation stops, often at its first step in the second functional, once it is predicted to gain under 4 meV more in the first or 8 meV in the second, and that gain is counted. One that runs out of steps may have up to 50 meV left. The size correction (after Kumagai and Oba) uses a static permittivity of 22 to 23 by axis.", "Where Zr has a partly filled d or f shell, its levels are less sure, since r²SCAN misplaces such a shell.", "Only the nearest neighbours are listed, so longer bonds may be left out. In such a compound of W, HSE06's gap may be too wide as well as too narrow, and the levels' depths err with it. The edges' error also passes into the formation energies of charged states, and of those with a shallow or localised carrier.", "The remaining notes are on the crystal's structure and ground state.", "Tm is calculated as trivalent, with its 4f electrons held in the core, so their moment and levels are left out. Its PAW file is pslibrary's, regenerated with an added f projector that was set by agreement with VASP.", "Tm's empty 4f level may really lie below the conduction band, and narrow the gap.", "The gap in r²SCAN is usually too narrow, unless a real 4f level lies inside it.", "With spin–orbit coupling a gap in r²SCAN is usually too narrow, so it needn't be nearer the real one than the gap without.", "The ground state's values with spin–orbit coupling are our DFT code's without it, plus the changes that VASP finds in r²SCAN, since our DFT code can't add it with our PAW files that hold 4f electrons in the core."], "caution": "Some of these results are doubtful; see the notes after them.", "values": {"host_band_gap_eV": 4.68, "stable_charges": [1, 0], "further_charges_may_be_stable": true, "transition_levels": [{"charges": "+1/0", "above_valence_band_eV": 3.61, "below_conduction_band_eV": 1.07, "kind": "electron localised at the defect"}], "formation_energy_with_fermi_level_at_valence_band_top_eV": {"+1": -3.39, "0": 0.22, "-1": 5.02}, "formation_energy_with_fermi_level_in_mid_gap_eV": -1.05, "growth_for_these_energies": {"favours_the_defect": "most", "chemical_potentials_from_elements_at_0_K_eV": {"Zr": -4.38, "Tm": -4.84}, "in_equilibrium_with": ["the phases into which the crystal would decompose, in its place", "elemental W", "solid Ac₂WO₆ (structure by analogy)", "solid Ac₂W₂O₉ (structure by analogy)", "solid Tm₆WO₁₂ from the Materials Project", "solid Tm₄Zr₃O₁₂ from the Materials Project"]}, "unpaired_electrons_outside_4f_shells": {"+1": 0, "0": 1}, "capture_of_a_carrier": {"charge_before": 0, "captures": "hole", "zero_phonon_line_eV": 3.61, "relaxation_energy_eV": 1.08, "mean_phonon_energy_meV": 73, "huang_rhys_factor": 14.8, "classical_barrier_to_nonradiative_capture_eV": 1.48, "emission_peak_if_radiative_eV": 2.53, "emission_width_at_300_K_eV": 0.7}}, "structure": {"cell": {"a": 5.498, "c": 5.224}, "sites": [["Tm", "1a", 0, 0, 0], ["Ac", "1d", "1/3", "2/3", 0.5], ["W", "1e", "2/3", "1/3", 0], ["O", "6l", 0.3692, 0.0546, 0.7906]], "relaxed_in": "r²SCAN", "starting_structure": "a calculated one from the Alexandria database"}, "ground_state": {"method": "r²SCAN", "program": "our DFT code", "energy_above_hull_meV_per_atom": 65, "magnetic_order_without_4f_moments": "none"}, "notes_on_the_results": {"notes": ["Aligned by the mean electrostatic potential, HSE06's valence-band top lies 0.70 eV below r²SCAN's, and its conduction-band bottom 0.42 eV above r²SCAN's, whose gap is 3.56 eV with the supercell's settings. These values leave out spin–orbit coupling, which narrows the ground state's gap by 0.13 eV. The 4f electrons of Tm are held in the core, so any band edge, level or trapping that they would bring is left out. Unless it is said below, a deep level stays put while those edges move, so its depth changes by that edge's shift.", "At the level (+1/0) the electron is localised on a single W (one with 6 O neighbours). Its energy is taken from the orbital that it fills, in the distorted cell with that orbital empty, since r²SCAN would spread it out, and moves with the conduction-band bottom from r²SCAN to HSE06. It isn't known whether the defect can turn negative, since no starting structure put a second electron into the first one's distortion.", "At a charge of +1, it has 6 O at 2.10 Å, where Tm had 6 O at 2.19 Å. At a charge of 0 the defect has the localised electron. 71% of its orbital is on one W, with 12% in all on two O nearby. The W's 6 bonds to O, of 1.90 to 1.98 Å, change by between −0.01 and +0.09 Å.", "These energies put the crystal 65 meV per atom above its competing phases of other formulas, so it is taken as level with them, which narrows the chemical potentials' range or fixes them.", "At a charge of 0 the defect can capture a hole from the valence-band top, which frees 3.61 eV. The atoms then move, by 2.1 amu^½ Å in mass-weighted distance, and give 1.08 eV to phonons, so the emission peaks at 2.53 eV. Of that relaxation, 0.42 eV is the correction for the cell's size, mostly for the ions' polarisation beyond it. The motion and its forces are only those within the cell. By the forces that set off that motion, the phonons' mean energy is 73 meV, and so the Huang–Rhys factor is 15. That makes the band 0.66 eV wide at half its height in the cold, and 0.70 eV at 300 K. The two states' parabolas cross 1.5 eV up, which is the classical barrier to capture without light. Any error in HSE06's gap passes into these energies. Stiff modes rule the phonons' mean energy, so the Huang–Rhys factor is a lower bound. This isn't the light of a transition within Zr's own d or f shells, which wasn't calculated. The hole is taken from its band's edge, though by this method it first traps itself in this crystal, by 0.78 eV, which would lower the zero-phonon line by as much. In our tests in GaN, this method's emission peaks were 0.15 to 0.9 eV too low.", "By this method an electron also traps itself in the perfect crystal, by 0.66 eV, so no more than the rest of its depth binds it to the defect.", "O₂ is taken as no richer than at 1000 K and 1 bar, and all else is at 0 K. With the Fermi level less than 3.39 eV above the valence-band top its energy is below zero, so it would form until it had pushed the Fermi level back. No growth is in equilibrium with so unstable a crystal. Its own atoms' chemical potentials are on average 0.07 eV higher than those that are used, and one element's may be many times that, which would shift the formation energies, but not the levels.", "The remaining notes are on the crystal's structure and ground state.", "The ground state's band edges weren't searched for again with spin–orbit coupling, so its gap with that may be too wide."]}, "run_times": {"this_property": ["Our DFT code, r²SCAN single point (9 atoms, 81 k-points): 8 s on 4 vCPUs (Intel Xeon).", "Our DFT code, HSE06 single point with band energies (9 atoms, 4×4×4 k-mesh, bands at 1 k-point): 1.9 min on 16 vCPUs (Intel Xeon).", "Our DFT code, r²SCAN single point with band energies (9 atoms, 150 k-points, bands at 4 k-points): 15 s on 4 vCPUs (Intel Xeon).", "Our DFT code, r²SCAN DFPT Γ-point phonons, permittivity and Born charges with their ground state (9 atoms, 81 k-points, 160-point k-mesh for the field's response in a reduced basis, 432-point k-mesh for the sum of the electric susceptibility): 3.6 min on 16 vCPUs (Intel Xeon).", "pydefect, finite-size charge corrections, 15 runs: 1 to 3 s each on 4 vCPUs, summing to 40 s.", "Its runs, timed or not, include those on the perfect crystal, and any on an element, but not those behind its hull of competing phases."]}}